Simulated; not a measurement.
{"formula": "Y2C", "space_group": "Cmcm", "property": "a calculation that gave no result", "of": {"calculation": "magnetocrystalline anisotropy", "settings": {"functional": "r2SCAN", "self-consistent": false}}, "method": {"name": "magnetocrystalline anisotropy, for the crystal as relaxed in r²SCAN", "program": "dft"}, "notes": ["The remaining notes are on the crystal's structure and ground state.", "r²SCAN can give a metal moments that are too large, or that the real one lacks, and can choose the wrong order."], "structure": {"cell": {"a": 3.572, "b": 15.439, "c": 5.138}, "sites": [["Y", "4c", 0, 0.0828, 0.25], ["Y", "4c", 0, 0.3, 0.25], ["C", "4c", 0, 0.6871, 0.25]], "relaxed_in": "r²SCAN", "starting_structure": "a calculated one from the Alexandria database"}, "ground_state": {"method": "r²SCAN", "program": "dft", "energy_above_hull_meV_per_atom": 84, "magnetic_order": "ferromagnetic", "kind_of_order_is_decided_in_this_method": false}, "notes_on_the_results": {"notes": ["The anisotropy is not settled, since the spins' response to spin–orbit coupling could not be solved.", "The remaining notes are on the crystal's structure and ground state.", "The crystal lies 84 meV per atom above another structure of this formula, a measured one (COD 1531888) in space group R-3m."]}, "run_times": {"this_calculation": ["r²SCAN single point with force-theorem magnetic anisotropy, stopped by an error, 2 runs (6 atoms, 288 k-points, spin-polarised): 24 to 79 s each on 16 vCPUs (Intel Xeon)."]}}